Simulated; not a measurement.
{"formula": "La2O3", "space_group": "P-3m1", "property": "spin–orbit splittings at the band edges", "method": {"name": "r²SCAN with spin–orbit coupling", "program": "dft", "known_error": "In our tests on 11 semiconductors with no atom heavier than tellurium, r²SCAN's split-off energies were typically 5% under the measured ones (in Carrier and Wei, arXiv:cond-mat/0403409), while its gaps are usually too narrow, and its spin splittings have had only one test against measurement (Sakano et al., arXiv:1205.3005)."}, "notes": ["The bands, and so the gap, were made self-consistent with spin–orbit coupling, with no atom moved.", "The crystal has an inversion, which with time reversal keeps every level twofold, so no band's spins are split.", "The remaining notes are on the crystal's structure and ground state.", "The gap in r²SCAN is typically 20 to 30% too narrow, by our tests."], "values": {"r²SCAN_gap_without_the_coupling_eV": 4.23, "r²SCAN_gap_with_the_coupling_eV": 4.21, "valence_top_at": "L", "conduction_bottom_at": "K", "valence_spin_splitting_meV": 0, "valence_spin_splitting_coefficient_α_eV_Å": 0, "conduction_spin_splitting_meV": 0, "conduction_spin_splitting_coefficient_α_eV_Å": 0}, "measured": ["The measured band gap is 5.5 eV, at an unstated temperature, by optical measurements, taken here to be of the form with space group P-3m1 (quoted by Gillen et al., arXiv:1208.0503, 2012).", "A measured gap includes the effects of vibrations and of spin–orbit coupling, which usually narrow it, and an optical one is lower again by the exciton's binding. Where the gap is indirect, a value that isn't said to be direct or indirect may be the lowest direct gap.", "Measured: band gap 6.0 eV.", "Measured: band gap 5.4 eV.", "Measured: band gap 5.5 eV (optical edge)."], "structure": {"cell": {"a": 3.935, "c": 6.126}, "sites": [["La", "2d", "1/3", "2/3", 0.2461], ["O", "1a", 0, 0, 0], ["O", "2d", "1/3", "2/3", 0.6461]], "relaxed_in": "r²SCAN", "starting_structure": "a calculated one from the Materials Project"}, "ground_state": {"method": "r²SCAN", "program": "dft", "energy_above_hull_meV_per_atom": 0, "magnetic_order": "none"}, "notes_on_the_results": {"notes": ["Without the coupling, neither edge is a threefold level that lies clear of the other bands, so no split-off energy is given."]}, "run_times": {"this_property": ["r²SCAN+SOC single point with band energies (5 atoms, 144 k-points, with a search for the band edges): 25 s on 16 vCPUs (AMD EPYC)."]}}